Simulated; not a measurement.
{"film": "amorphous Ga–Zn oxide (Ga:Zn = 5:1)", "defect": "two H in an oxygen vacancy", "method": "Plane-wave PAW DFT in VASP 6.6.1, with the potentials In_d, Ga_d_GW, Zn, O and H, at 450 eV, in a periodic amorphous cell of about 72 metal atoms, made self-consistent at the one k-point (¼, ¼, ¼). Each run begins with a rough one in PBEsol, which in a charged cell gives a BRMIX warning, as it starts from neutral atoms. Every run is a single point at a structure that r²SCAN relaxed in our DFT code, in a cell that a learned potential had quenched. A defect's structure is a minimum from a search about one site. It needn't be the lowest there, nor its charge the stable one. The cell has one defect for about 100 O, and a uniform background cancels any charge. Its O are matched to the perfect film's by the least movement, which also names any vacant site, and a distance from the defect is from the nearest of that site and its H. r²SCAN and LAK are meta-GGAs, and HSE06 is a screened hybrid. A quadrupole coupling, as NMR sees it, is C_Q = eQV_zz/h, where V_zz is the largest principal value in size of the electric field gradient at the nucleus, with the atoms at rest and no spin. η is that tensor's asymmetry, from 0 to 1, and near 1 the sign of C_Q means little. Q is 2.85783 for ²H, −25.58 for ¹⁷O, 772 for ¹¹⁵In, 107 for ⁷¹Ga and 122 for ⁶⁷Zn, in mb (Pyykkö, Mol. Phys. 116, 1328, 2018), the last good to 8%. The cores are frozen, so their polarisation is left out. The atoms described are any H, any hydroxyl's O, the nearest metal to any H on metal and, where electrons are trapped, the nearby metal or pair of metals whose spheres gain most s electrons in r²SCAN. Beside an H, those must also match the metals that hold the electrons in our DFT code. If that leaves no O or no metal, the most changed one is added, which is that within 4 Å whose 1s level the defect moves most, up or down. In, Ga and Zn count as bonded to O within 2.65, 2.35 and 2.5 Å, and to H within 2.45, 2.2 and 2.25, and H to O within 1.3.", "film's_making": "The film is modelled by 8 cubic, periodic and stoichiometric cells of 174 atoms, with no surface and no hydrogen of their own. A learned potential cooled each from a melt, at 10 K/ps from 1,900 to 700 K, at no pressure. r²SCAN relaxed the cells to zero pressure, though a cube keeps a shear stress of about 1 GPa, and aged them: it put a vacancy (neutral, and +2) or a proton at each O, or a hydride beside each metal atom, relaxed, undid that and relaxed again, and kept any form that was over 0.04 eV lower with no O–O or metal–metal bond. A wider search can still find lower ones. A sputtered or ALD film isn't made so, and its structure may differ.", "known_errors": "Against PySCF's r²SCAN with all electrons in 11 small molecules, the gradients at In, Ga and Zn were on average 10 to 12% too small with the usual potentials, and 2 to 4% with semicore ones, which free the next s and p shells. With either they were about 4% too small at O, and 3% too large at H. In four cells of amorphous InGaZnO₄, semicore potentials raised In's by 10%, Ga's by 9% and Zn's by 4%. No value here is corrected for that. In five defects' cells with the usual potentials, a cutoff of 600 eV or four k-points moved an element's in r²SCAN by under 1% on average. No larger cell was tried, and no second code has repeated a film.", "lab_check": "Against seven measured couplings of Zn, Ga and O in crystalline oxides and hydroxides, r²SCAN's median miss was 20%, which misses our bar of 15%, LAK's 20% and HSE06's 18%. r²SCAN's were 20 to 26% too small at three Ga, 43% at the one Zn, and up to 17% too large at three O. With semicore potentials, which we tried afterwards, its median miss was 18%. We found none at In or H, or in a film.", "series": "Quadrupole couplings: pairs of H in oxygen vacancies in amorphous Ga–Zn oxide (Ga:Zn = 5:1)", "cell": {"name": "cell 7, site 93", "atoms_with_no_defect": "Ga60 Zn12 O102", "side_Å": 12.86, "film's_density_g/cm³": 5.2}, "charge": "+2", "hydrogen_is": "one H on metal and a hydroxyl", "metals_about_the_vacant_site_in_the_perfect_film": "Ga3", "atoms_within_4_Å_of_the_defect_or_described_below,_by_their_numbers_in_this_cell,_xyz_in_Å": "the vacant site: -3.67 1.78 0.94; H 173: 0.00 0.00 0.00; H 174: -4.52 -0.23 2.59; O 73: -5.46 -0.03 2.08; O 120: -3.55 -0.76 3.32; Ga 11: 0.87 0.06 1.33; O 129: -2.62 0.60 0.51; Ga 8: -1.52 -0.46 -0.70; O 134: -5.33 1.94 0.16; Ga 59: -4.18 0.76 -0.69; Ga 46: -1.73 1.77 1.63; O 113: -0.80 -2.14 -0.43; Ga 22: 6.35 -1.42 2.68; Ga 41: -4.99 3.79 0.59; Ga 44: 0.49 1.52 -1.87; O 100: -1.21 0.86 -1.97; O 143: 0.09 1.52 2.01; O 84: 1.53 -0.01 -2.07; O 125: -3.45 3.84 -0.66; Ga 55: -2.65 0.35 4.38; Ga 53: -6.30 1.55 1.73; O 91: 2.57 0.20 0.67; Ga 18: -3.51 -2.60 3.31; O 152: -5.31 -2.85 2.70; O 119: 0.58 -1.36 2.45; O 141: 0.96 2.66 -0.54; O 82: -1.28 3.48 1.19; O 171: -3.77 4.71 1.65; O 128: -2.00 1.79 3.48; Ga 38: 2.78 -0.77 -1.00; Zn 69: -0.58 -2.69 1.44; O 77: 5.72 -0.65 4.22; O 149: -6.13 3.28 2.17; O 124: -3.83 1.62 -2.39; Ga 51: -2.27 4.82 0.44; O 172: -5.36 -0.78 -0.71; O 132: -3.69 1.34 5.59; O 123: -3.08 -0.80 -1.72; Ga 21: 0.64 3.30 1.37; O 145: 2.72 -2.46 -0.32; O 131: 5.26 -1.83 1.20; Ga 50: -3.63 3.45 -2.43; Ga 6: -0.38 -3.35 -1.77; O 158: 4.79 1.16 2.18; O 112: -2.18 -3.25 2.28", "nuclei": [{"nucleus": "²H of atom 173", "is": "an H on metal", "neighbours_(and_how_many_O_each_metal_has)": "Ga at 1.59 Å (3 O), Ga at 1.74 Å (4 O); nearest O at 2.32 and 2.47 Å", "C_Q_MHz": {"r²SCAN": 0.105, "LAK": 0.108, "HSE06": 0.108}, "η": {"r²SCAN": 0.18, "LAK": 0.18, "HSE06": 0.18}}, {"nucleus": "²H of atom 174", "is": "a hydroxyl's H", "neighbours_(and_how_many_O_each_metal_has)": "nearest O at 1.089 and 1.32 Å; its O has Ga at 1.82 Å (4 O), Ga at 1.85 Å (4 O)", "C_Q_MHz": {"r²SCAN": 0.075, "LAK": 0.07, "HSE06": 0.072}, "η": {"r²SCAN": 0.33, "LAK": 0.36, "HSE06": 0.34}}, {"nucleus": "¹⁷O of atom 73", "is": "a hydroxyl's O", "neighbours_(and_how_many_O_each_metal_has)": "Ga at 1.82 Å (4 O), Ga at 1.85 Å (4 O); H at 1.089 Å", "from_the_defect_Å": 1.09, "in_the_perfect_film": "Ga at 1.80 Å (4 O), Ga at 1.84 Å (4 O), Ga at 1.93 Å (5 O)", "moved_from_there_Å": 0.59, "in_the_perfect_film_in_r²SCAN": {"C_Q_MHz": 5.59, "η": 0.34}, "C_Q_MHz": {"r²SCAN": 5.95, "LAK": 5.72, "HSE06": 6.07}, "η": {"r²SCAN": 0.31, "LAK": 0.34, "HSE06": 0.3}}, {"nucleus": "⁷¹Ga of atom 11", "is": "the nearest metal to an H on metal", "neighbours": "O at 1.79, 1.83 and 1.83 Å; H at 1.59 Å; nearest metal Ga at 3.08 Å", "from_the_defect_Å": 1.59, "in_the_perfect_film": "O at 1.79, 1.82, 1.85 and 1.87 Å; nearest metal Ga at 3.04 Å", "moved_from_there_Å": 0.58, "in_the_perfect_film_in_r²SCAN": {"C_Q_MHz": -16.7, "η": 0.54}, "C_Q_MHz": {"r²SCAN": 13.5, "LAK": 13.4, "HSE06": 13.9}, "η": {"r²SCAN": 0.49, "LAK": 0.49, "HSE06": 0.5}}], "other_atoms_within_4_Å": {"columns": "the atom (and its neighbours), its distance from the defect in Å, C_Q in MHz in the perfect film in r²SCAN, the same here in r²SCAN, LAK and HSE06, and η here in r²SCAN", "rows": ["O 120 (Ga2) 1.32 -4.80 4.88 4.47 5.08 0.74", "O 129 (Ga3) 1.63 5.00 6.20 5.83 6.38 0.54", "Ga 8 (4 O and 1 H, was 4 O) 1.74 13.1 -17.6 -17.6 -18.5 0.90", "O 134 (Ga3) 1.84 3.59 4.71 4.36 4.92 0.51", "Ga 59 (5 O) 1.99 24.3 -10.8 -10.9 -11.3 0.45", "Ga 46 (4 O) 2.06 -14.3 18.2 18.3 18.8 0.55", "O 113 (Ga2Zn) 2.32 5.16 6.37 5.98 6.52 0.37", "Ga 22 (4 O) 2.32 23.7 -14.7 -14.7 -15.3 0.42", "Ga 41 (5 O, was 6 O) 2.43 -15.2 9.7 9.8 10.0 0.82", "Ga 44 (4 O) 2.46 17.5 -17.0 -17.1 -17.7 0.97", "O 100 (Ga3) 2.47 6.63 5.51 5.13 5.72 0.26", "O 143 (Ga3) 2.52 5.10 3.80 3.55 3.93 0.44", "O 84 (Ga2Zn) 2.57 -5.28 -5.33 -5.12 -5.51 0.84", "O 125 (Ga3) 2.61 5.10 4.62 4.33 4.77 0.58", "Ga 55 (4 O) 2.66 -21.0 19.3 19.3 20.3 0.14", "Ga 53 (4 O) 2.66 30.1 34.3 34.2 35.4 0.51", "O 91 (Ga3) 2.67 5.86 5.30 4.97 5.50 0.26", "Ga 18 (4 O) 2.68 -19.1 16.0 16.1 16.6 0.74", "O 152 (Ga3) 2.74 4.88 5.49 5.12 5.68 0.44", "O 119 (Ga2Zn) 2.86 5.94 6.09 5.68 6.25 0.36", "O 141 (Ga2Zn) 2.88 -5.11 -4.55 -4.27 -4.72 0.95", "O 82 (Ga3) 2.94 5.43 5.47 5.08 5.70 0.45", "O 171 (Ga3) 3.02 4.81 4.38 3.99 4.60 0.35", "O 128 (Ga3) 3.04 6.38 6.27 5.88 6.42 0.11", "Ga 38 (4 O) 3.05 -22.9 -22.1 -22.3 -23.0 0.95", "Zn 69 (4 O) 3.10 -13.7 -12.2 -12.2 -12.5 0.50", "O 77 (Ga3) 3.11 6.56 6.65 6.23 6.83 0.38", "O 149 (Ga3) 3.14 4.75 4.39 3.96 4.66 0.59", "O 124 (Ga3, was Ga2Zn) 3.33 5.18 5.23 4.97 5.37 0.55", "Ga 51 (5 O) 3.39 -10.1 -13.6 -13.9 -14.2 0.79", "O 172 (Ga3) 3.45 4.54 5.76 5.37 5.97 0.32", "O 132 (Ga3) 3.49 5.40 5.46 5.09 5.65 0.28", "O 123 (Ga4, was Ga3) 3.62 5.23 2.30 2.19 2.39 0.67", "Ga 21 (6 O) 3.63 28.1 18.5 18.8 18.9 0.06", "O 145 (Ga3) 3.68 4.91 4.76 4.43 4.95 0.59", "O 131 (Ga3) 3.74 5.97 6.41 6.02 6.63 0.09", "Ga 50 (4 O) 3.76 -16.4 -8.7 -8.7 -9.1 0.89", "Ga 6 (4 O) 3.81 -7.9 6.3 6.2 6.5 0.88", "O 158 (Ga3) 3.83 5.67 5.71 5.38 5.90 0.28", "O 112 (GaZn2) 3.83 4.74 4.69 4.33 4.87 0.73"]}, "run_times": ["r²SCAN ground state, with core levels and field gradients, in VASP, 2 runs (174 to 175 atoms): 448 to 826 s each on 16 vCPUs (AMD EPYC, Intel Xeon).", "LAK ground state, with core levels and field gradients, in VASP (175 atoms): 596 s on 16 vCPUs (AMD EPYC).", "HSE06 ground state, with core levels and field gradients, in VASP (175 atoms): 3,149 s on 16 vCPUs (Intel Xeon)."]}